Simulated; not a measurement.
{"material": "amorphous Al₀.₆Er₀.₄O₁.₅ on Si", "family": "amorphous insulators on silicon, germanium and other cubic channels", "design": {"channel": "Si", "host": "Al", "guest": "Er", "share": 0.4, "nitrogen": 0}, "what": "one periodic stack of amorphous Al₀.₆Er₀.₄O₁.₅ and Si(001), with two interfaces", "formula": "Al30Er20O91Si88", "method": "A stack is periodic, with two abrupt interfaces on Si(001), and has no native oxide, interlayer, hydrogen or fixed charge. The insulator has just enough extra anions to take the electrons of the faces' cut bonds. The insulator was melted and quenched between the faces by the learned potential PET-MAD, with every mass set to 25 u, under restraints that keep the channel whole, its back bonds free of anions, the anions apart and the film unpolarised. Then r²SCAN relaxed it for up to about eight steps at one k-point, with the channel's inner planes held, and lined up the two sides by the potentials at their atoms. The insulator's edges are medians over 6 cells of the glass alone, which PET-MAD quenched and r²SCAN relaxed. They are from PBE0 with 1/ε∞ of exact exchange, in one snapshot of PET-MAD's zero-point and 300 K vibrations. The channel's edges are HSE06's at r²SCAN's lattice, with the valence edge raised as spin–orbit coupling raises r²SCAN's. The code is our DFT code, but for the channel's lattice and spin–orbit shift and the glass's ε∞, which are VASP's.", "check_against_measurements": {"summary": "This method failed its check, against internal photoemission from one group on 12 channels and photoemission from seven groups on silicon. Between channels, a change in the insulator's conduction edge over the channel's valence edge was 0.68 eV off (root mean square), where 0.5 was allowed and predicting no change gives 0.70. A change of insulator was 0.69 eV off for electrons, against 0.64, and 0.87 for holes, against 0.92. Without silica, both were about twice as far off as predicting no change. Against internal photoemission, the conduction edges of insulators other than silica lay 0.5 eV too low on silicon, on average, and 0.5 eV too high on germanium. Barriers for holes were 0.7 eV too high on average, and Al₂O₃'s and HfO₂'s on silicon 0.9 to 2.3 eV too high. Nine of the alloy channels weren't compared, SiGe among them. The channel's gap, which the barrier for electrons subtracts, is unchecked, as are the density, the permittivity and the bonds.", "properties": {}}, "known_limit": "Where our DFT code holds a lanthanide's 4f shell in the core, it uses pslibrary's PAW files with an added f projector. That projector was set by agreement with VASP, so a repeat in VASP isn't wholly independent.", "caveats": ["The potential feels no long-range field, and it sets where the ions near the interface end up, and so the interface's dipole. Melting eight pairs again in r²SCAN moved their mean barriers by up to 0.7 eV, and the standard errors leave that out.", "A stack has a gap if r²SCAN gives it over 0.3 eV at its one k-point. The others are averaged in, and the mean is unsound if they are the majority.", "The learned potential treated Er as Y. DFT has Er with its 4f shell in the core, so the edges leave out any 4f levels.", "By our own rule, a cell is partly crystallised if its cations' strongest Bragg peak is over half a perfect crystal's. Glassy ones have 0.15 to 0.4 of it, and some lie between.", "The hybrid's gaps of these glasses can miss those of real films by about 2 eV either way. Silica's is 9.9 eV against a measured 8.9 (Afanas'ev and Stesmans, 2000)."], "why_null": "On silicon, melts by this potential put the conduction edges of Al₂O₃, AlN and ZrO₂ 0.9 to 1.7 eV below those from internal photoemission, so such melts' barriers are left null where the cations are mostly Al or mostly Zr.", "against_photoemission": "This very pair wasn't compared. In the check's Al₂O₃ on Si, the insulator's conduction edge over the channel's valence edge is 1.37 eV below the median of 4 series of measurements (whose values span 0.6 eV), and the barrier for holes is 1.87 eV above the median of 6 series of measurements (whose values span 1.0 eV). This design may miss by another amount.", "this_stack": {"electron_barrier_ev": null, "hole_barrier_ev": null, "r2scan_gap_at_one_k_point_ev": 1.297}, "mean_of_all_stacks": {"electron_barrier_ev": null, "hole_barrier_ev": null, "percent_with_a_gap": 90.0}, "partly_crystallised": false, "strongest_bragg_peak_of_the_cations": 0.255, "mean_atom_of_the_channel_faces": {"bonds_to_insulator_anions": 2.0, "bonds_to_insulator_cations": 0.0, "bonds_along_the_face": 0.0, "share_with_under_four_bonds": 0.0}, "largest_force_left_ev_angstrom": 0.115, "quench_ps": 13.8, "structure_from_learned_potential": {"lattice_angstrom": [[10.88, 0.0, 0.0], [0.0, 10.88, 0.0], [0.0, 0.0, 31.214]], "sites_fractional": [["Si", 0.0327, 0.0111, 0.4267], ["Si", 0.2263, 0.2286, 0.4312], ["Si", 0.0125, 0.517, 0.432], ["Si", 0.2171, 0.7295, 0.4455], ["Si", 0.5074, 0.0004, 0.4277], ["Si", 0.7258, 0.1996, 0.435], ["Si", 0.5235, 0.5084, 0.4395], ["Si", 0.7256, 0.7254, 0.4366], ["Si", 0.1215, 0.3738, 0.3904], ["Si", 0.3712, 0.1231, 0.3895], ["Si", 0.1389, 0.8643, 0.39], ["Si", 0.3698, 0.6197, 0.4006], ["Si", 0.6289, 0.3659, 0.3959], ["Si", 0.8753, 0.1146, 0.3896], ["Si", 0.624, 0.8626, 0.3895], ["Si", 0.871, 0.6261, 0.3913], ["Si", 0.9954, 0.2493, 0.3478], ["Si", 0.2516, 0.9971, 0.3465], ["Si", 0.999, 0.7501, 0.3483], ["Si", 0.2518, 0.5015, 0.3504], ["Si", 0.5004, 0.2511, 0.3491], ["Si", 0.7475, 0.9926, 0.3472], ["Si", 0.4903, 0.7406, 0.3501], ["Si", 0.7483, 0.4946, 0.3496], ["Si", 0.125, 0.125, 0.305], ["Si", 0.375, 0.375, 0.305], ["Si", 0.125, 0.625, 0.305], ["Si", 0.375, 0.875, 0.305], ["Si", 0.625, 0.125, 0.305], ["Si", 0.875, 0.375, 0.305], ["Si", 0.625, 0.625, 0.305], ["Si", 0.875, 0.875, 0.305], ["Si", 0.0, 0.0, 0.2614], ["Si", 0.25, 0.25, 0.2614], ["Si", 0.0, 0.5, 0.2614], ["Si", 0.25, 0.75, 0.2614], ["Si", 0.5, 0.0, 0.2614], ["Si", 0.75, 0.25, 0.2614], ["Si", 0.5, 0.5, 0.2614], ["Si", 0.75, 0.75, 0.2614], ["Si", 0.125, 0.375, 0.2178], ["Si", 0.375, 0.125, 0.2178], ["Si", 0.125, 0.875, 0.2178], ["Si", 0.375, 0.625, 0.2178], ["Si", 0.625, 0.375, 0.2178], ["Si", 0.875, 0.125, 0.2178], ["Si", 0.625, 0.875, 0.2178], ["Si", 0.875, 0.625, 0.2178], ["Si", 0.0, 0.25, 0.1743], ["Si", 0.25, 0.0, 0.1743], ["Si", 0.0, 0.75, 0.1743], ["Si", 0.25, 0.5, 0.1743], ["Si", 0.5, 0.25, 0.1743], ["Si", 0.75, 0.0, 0.1743], ["Si", 0.5, 0.75, 0.1743], ["Si", 0.75, 0.5, 0.1743], ["Si", 0.125, 0.125, 0.1307], ["Si", 0.375, 0.375, 0.1307], ["Si", 0.125, 0.625, 0.1307], ["Si", 0.375, 0.875, 0.1307], ["Si", 0.625, 0.125, 0.1307], ["Si", 0.875, 0.375, 0.1307], ["Si", 0.625, 0.625, 0.1307], ["Si", 0.875, 0.875, 0.1307], ["Si", 0.9987, 0.0, 0.0845], ["Si", 0.2519, 0.2484, 0.0855], ["Si", 0.9993, 0.5005, 0.0875], ["Si", 0.2449, 0.7572, 0.0881], ["Si", 0.5054, 0.9994, 0.0849], ["Si", 0.7418, 0.2566, 0.0869], ["Si", 0.4992, 0.5026, 0.0854], ["Si", 0.7503, 0.754, 0.0834], ["Si", 0.1237, 0.3755, 0.0437], ["Si", 0.3816, 0.1255, 0.0406], ["Si", 0.1281, 0.8762, 0.0392], ["Si", 0.3738, 0.6382, 0.0461], ["Si", 0.6244, 0.3831, 0.0385], ["Si", 0.8653, 0.1307, 0.0448], ["Si", 0.6299, 0.8825, 0.036], ["Si", 0.8846, 0.6292, 0.0417], ["Si", 0.9686, 0.2742, 0.0032], ["Si", 0.2746, 0.9845, 0.9963], ["Si", 0.0356, 0.7213, 0.9949], ["Si", 0.2413, 0.5192, 0.005], ["Si", 0.5211, 0.2343, 0.9949], ["Si", 0.7423, 0.034, 0.9916], ["Si", 0.4732, 0.7748, 0.9977], ["Si", 0.7776, 0.4909, 0.9972], ["O", 0.4782, 0.2667, 0.9438], ["Al", 0.6674, 0.5951, 0.6993], ["O", 0.9946, 0.0562, 0.7093], ["Er", 0.1271, 0.9309, 0.5309], ["O", 0.597, 0.0369, 0.6961], ["O", 0.6079, 0.857, 0.6239], ["Al", 0.1599, 0.4649, 0.5749], ["Al", 0.0784, 0.1664, 0.5785], ["O", 0.044, 0.1107, 0.887], ["O", 0.3375, 0.4675, 0.8819], ["O", 0.3446, 0.4497, 0.7141], ["O", 0.943, 0.8399, 0.5475], ["O", 0.1003, 0.3209, 0.5574], ["O", 0.6269, 0.6168, 0.4479], ["O", 0.1481, 0.4339, 0.8001], ["O", 0.7416, 0.5453, 0.95], ["Al", 0.4632, 0.4919, 0.5384], ["O", 0.4541, 0.5934, 0.8092], ["Al", 0.5735, 0.1642, 0.6599], ["Al", 0.0673, 0.3416, 0.7632], ["O", 0.7802, 0.3598, 0.5583], ["Al", 0.6917, 0.9054, 0.8788], ["Er", 0.328, 0.2519, 0.5368], ["O", 0.6554, 0.9559, 0.5361], ["Al", 0.4334, 0.5871, 0.8655], ["O", 0.6171, 0.5262, 0.6512], ["O", 0.7459, 0.9884, 0.7738], ["O", 0.5767, 0.0118, 0.8977], ["O", 0.4557, 0.2616, 0.6749], ["O", 0.7784, 0.7701, 0.4837], ["O", 0.1949, 0.4384, 0.629], ["O", 0.3285, 0.4495, 0.9716], ["O", 0.5452, 0.2493, 0.8646], ["O", 0.2274, 0.054, 0.9536], ["O", 0.0389, 0.0365, 0.8048], ["Al", 0.6474, 0.0948, 0.7499], ["O", 0.9471, 0.8683, 0.7571], ["Al", 0.0938, 0.0677, 0.7529], ["Er", 0.3168, 0.7118, 0.5717], ["Er", 0.4186, 0.9301, 0.8587], ["O", 0.0007, 0.1996, 0.9597], ["Al", 0.8778, 0.947, 0.807], ["O", 0.5559, 0.7809, 0.7023], ["Al", 0.1508, 0.0555, 0.8469], ["O", 0.9452, 0.4717, 0.4768], ["Er", 0.8352, 0.98, 0.509], ["O", 0.5174, 0.0983, 0.6113], ["O", 0.3016, 0.4979, 0.55], ["Er", 0.7874, 0.4505, 0.6211], ["Al", 0.271, 0.8475, 0.7596], ["O", 0.63, 0.136, 0.9749], ["O", 0.308, 0.1221, 0.8377], ["O", 0.2313, 0.784, 0.4943], ["O", 0.122, 0.1234, 0.4442], ["O", 0.918, 0.3142, 0.7747], ["Al", 0.9243, 0.9052, 0.7041], ["O", 0.968, 0.5688, 0.6551], ["O", 0.9446, 0.3335, 0.6418], ["Al", 0.0609, 0.4303, 0.6608], ["Al", 0.3489, 0.3649, 0.9255], ["O", 0.4556, 0.9338, 0.4703], ["Al", 0.6402, 0.65, 0.9257], ["O", 0.8235, 0.9932, 0.8608], ["O", 0.4281, 0.8899, 0.5616], ["O", 0.6799, 0.4066, 0.7977], ["Al", 0.8768, 0.0962, 0.9034], ["O", 0.5984, 0.8437, 0.8378], ["O", 0.9182, 0.788, 0.8296], ["Er", 0.2176, 0.5614, 0.7501], ["Al", 0.1321, 0.1639, 0.9319], ["O", 0.2115, 0.9724, 0.732], ["Al", 0.4463, 0.2129, 0.8229], ["Al", 0.7783, 0.3582, 0.7544], ["Er", 0.6544, 0.76, 0.5651], ["O", 0.7948, 0.4801, 0.714], ["O", 0.3081, 0.7345, 0.7211], ["O", 0.3612, 0.7321, 0.8704], ["Al", 0.4992, 0.9818, 0.5212], ["O", 0.2724, 0.2898, 0.4744], ["O", 0.3785, 0.656, 0.6359], ["Er", 0.5504, 0.7582, 0.7791], ["O", 0.4239, 0.35, 0.7919], ["Al", 0.2089, 0.7554, 0.854], ["Er", 0.4176, 0.4548, 0.6505], ["Er", 0.1205, 0.4457, 0.8684], ["Er", 0.9186, 0.6834, 0.8923], ["Al", 0.6025, 0.1686, 0.9103], ["O", 0.5207, 0.7027, 0.956], ["O", 0.6175, 0.0977, 0.4405], ["O", 0.2131, 0.0983, 0.557], ["O", 0.8131, 0.637, 0.5763], ["Er", 0.8712, 0.1643, 0.6691], ["O", 0.8072, 0.9538, 0.6699], ["O", 0.1395, 0.6133, 0.9832], ["O", 0.7019, 0.2365, 0.6336], ["O", 0.1005, 0.6295, 0.4521], ["O", 0.4827, 0.1402, 0.5237], ["O", 0.9968, 0.9388, 0.4704], ["Er", 0.9889, 0.7355, 0.6116], ["O", 0.0308, 0.8287, 0.6711], ["O", 0.1111, 0.6426, 0.8709], ["Al", 0.9066, 0.6005, 0.7075], ["O", 0.9114, 0.4828, 0.8739], ["O", 0.3658, 0.9047, 0.6516], ["Er", 0.3588, 0.2556, 0.7352], ["O", 0.4909, 0.3634, 0.572], ["O", 0.2077, 0.2929, 0.9129], ["O", 0.507, 0.6409, 0.5497], ["O", 0.0538, 0.1067, 0.6285], ["O", 0.7874, 0.7109, 0.6962], ["O", 0.7627, 0.2176, 0.9006], ["O", 0.8153, 0.0093, 0.9473], ["O", 0.3984, 0.878, 0.7898], ["O", 0.8752, 0.3813, 0.9858], ["Er", 0.6297, 0.2175, 0.5652], ["O", 0.5855, 0.5538, 0.8838], ["Er", 0.9271, 0.6524, 0.5173], ["Al", 0.008, 0.7461, 0.7858], ["O", 0.1736, 0.7532, 0.7944], ["O", 0.7834, 0.1934, 0.4839], ["Al", 0.5317, 0.4695, 0.7845], ["O", 0.9816, 0.7652, 0.9503], ["O", 0.1635, 0.8375, 0.5928], ["O", 0.3741, 0.8794, 0.9802], ["O", 0.9628, 0.1138, 0.542], ["O", 0.1626, 0.2128, 0.7524], ["O", 0.0084, 0.6273, 0.749], ["Al", 0.4741, 0.9465, 0.6128], ["Al", 0.6608, 0.8878, 0.6773], ["O", 0.4888, 0.4498, 0.4855], ["O", 0.0735, 0.597, 0.5643], ["O", 0.0906, 0.4248, 0.7148], ["Al", 0.4066, 0.7626, 0.6775], ["O", 0.2057, 0.9125, 0.862], ["O", 0.7325, 0.7678, 0.9052], ["Er", 0.7303, 0.3993, 0.8685], ["Er", 0.9211, 0.3059, 0.5171], ["Er", 0.1676, 0.9639, 0.6576], ["O", 0.7257, 0.2248, 0.7262], ["O", 0.5759, 0.57, 0.7431], ["O", 0.5074, 0.1365, 0.7756]]}, "structure_after_r2scan": {"lattice_angstrom": [[10.88, 0.0, 0.0], [0.0, 10.88, 0.0], [0.0, 0.0, 31.214]], "sites_fractional": [["Si", 0.0349, 0.0183, 0.4295], ["Si", 0.2299, 0.2326, 0.4304], ["Si", 0.0093, 0.5207, 0.4355], ["Si", 0.218, 0.7292, 0.4471], ["Si", 0.5103, 0.0083, 0.4314], ["Si", 0.7307, 0.2027, 0.4362], ["Si", 0.5272, 0.5102, 0.4429], ["Si", 0.7264, 0.7283, 0.4392], ["Si", 0.1192, 0.3781, 0.3922], ["Si", 0.3741, 0.1245, 0.3899], ["Si", 0.137, 0.8669, 0.3923], ["Si", 0.3707, 0.6188, 0.4029], ["Si", 0.63, 0.3683, 0.3976], ["Si", 0.8758, 0.115, 0.3904], ["Si", 0.6228, 0.8664, 0.3923], ["Si", 0.8701, 0.6279, 0.3929], ["Si", 0.9962, 0.2505, 0.3484], ["Si", 0.2523, 0.9972, 0.3474], ["Si", 0.9997, 0.7506, 0.3491], ["Si", 0.2515, 0.5027, 0.351], ["Si", 0.5026, 0.2525, 0.3493], ["Si", 0.7474, 0.9925, 0.3479], ["Si", 0.4914, 0.742, 0.3513], ["Si", 0.7487, 0.4959, 0.35], ["Si", 0.125, 0.125, 0.305], ["Si", 0.375, 0.375, 0.305], ["Si", 0.125, 0.625, 0.305], ["Si", 0.375, 0.875, 0.305], ["Si", 0.625, 0.125, 0.305], ["Si", 0.875, 0.375, 0.305], ["Si", 0.625, 0.625, 0.305], ["Si", 0.875, 0.875, 0.305], ["Si", 0.0, 0.0, 0.2614], ["Si", 0.25, 0.25, 0.2614], ["Si", 0.0, 0.5, 0.2614], ["Si", 0.25, 0.75, 0.2614], ["Si", 0.5, 0.0, 0.2614], ["Si", 0.75, 0.25, 0.2614], ["Si", 0.5, 0.5, 0.2614], ["Si", 0.75, 0.75, 0.2614], ["Si", 0.125, 0.375, 0.2178], ["Si", 0.375, 0.125, 0.2178], ["Si", 0.125, 0.875, 0.2178], ["Si", 0.375, 0.625, 0.2178], ["Si", 0.625, 0.375, 0.2178], ["Si", 0.875, 0.125, 0.2178], ["Si", 0.625, 0.875, 0.2178], ["Si", 0.875, 0.625, 0.2178], ["Si", 0.0, 0.25, 0.1743], ["Si", 0.25, 0.0, 0.1743], ["Si", 0.0, 0.75, 0.1743], ["Si", 0.25, 0.5, 0.1743], ["Si", 0.5, 0.25, 0.1743], ["Si", 0.75, 0.0, 0.1743], ["Si", 0.5, 0.75, 0.1743], ["Si", 0.75, 0.5, 0.1743], ["Si", 0.125, 0.125, 0.1307], ["Si", 0.375, 0.375, 0.1307], ["Si", 0.125, 0.625, 0.1307], ["Si", 0.375, 0.875, 0.1307], ["Si", 0.625, 0.125, 0.1307], ["Si", 0.875, 0.375, 0.1307], ["Si", 0.625, 0.625, 0.1307], ["Si", 0.875, 0.875, 0.1307], ["Si", 0.9986, 0.9994, 0.0851], ["Si", 0.2514, 0.2487, 0.0862], ["Si", 0.999, 0.5001, 0.0878], ["Si", 0.2446, 0.7573, 0.0879], ["Si", 0.5051, 0.9997, 0.0855], ["Si", 0.7411, 0.2568, 0.0874], ["Si", 0.4989, 0.5026, 0.086], ["Si", 0.7502, 0.754, 0.0841], ["Si", 0.1236, 0.3743, 0.0444], ["Si", 0.3799, 0.1256, 0.0418], ["Si", 0.1247, 0.8759, 0.0391], ["Si", 0.3749, 0.6374, 0.0465], ["Si", 0.6225, 0.3826, 0.0388], ["Si", 0.8653, 0.1303, 0.046], ["Si", 0.6296, 0.8823, 0.0369], ["Si", 0.8826, 0.629, 0.0426], ["Si", 0.9675, 0.2735, 0.0045], ["Si", 0.2736, 0.9849, 0.9982], ["Si", 0.0323, 0.7182, 0.9956], ["Si", 0.2409, 0.5186, 0.0065], ["Si", 0.5184, 0.233, 0.9959], ["Si", 0.7404, 0.0353, 0.9939], ["Si", 0.4736, 0.7751, 0.9987], ["Si", 0.7764, 0.4901, 0.9989], ["O", 0.4739, 0.265, 0.945], ["Al", 0.655, 0.6072, 0.6993], ["O", 0.9947, 0.0675, 0.7078], ["Er", 0.137, 0.9261, 0.5306], ["O", 0.6088, 0.0217, 0.7023], ["O", 0.6161, 0.8494, 0.6263], ["Al", 0.1634, 0.4745, 0.5739], ["Al", 0.0849, 0.1732, 0.5759], ["O", 0.0443, 0.108, 0.8883], ["O", 0.334, 0.469, 0.8827], ["O", 0.3455, 0.4508, 0.7158], ["O", 0.9537, 0.8508, 0.5495], ["O", 0.1063, 0.3285, 0.5562], ["O", 0.628, 0.6207, 0.453], ["O", 0.1382, 0.4343, 0.7995], ["O", 0.7392, 0.5445, 0.9519], ["Al", 0.4647, 0.4993, 0.5415], ["O", 0.4529, 0.59, 0.8106], ["Al", 0.5982, 0.1733, 0.673], ["Al", 0.0633, 0.3424, 0.7601], ["O", 0.7689, 0.3679, 0.5645], ["Al", 0.6919, 0.9034, 0.8769], ["Er", 0.328, 0.2585, 0.5345], ["O", 0.6629, 0.958, 0.5387], ["Al", 0.4329, 0.5867, 0.8668], ["O", 0.6112, 0.5259, 0.6528], ["O", 0.7601, 0.0125, 0.7793], ["O", 0.5762, 0.0104, 0.8962], ["O", 0.462, 0.2629, 0.6776], ["O", 0.7826, 0.7758, 0.4861], ["O", 0.1996, 0.4458, 0.6283], ["O", 0.3269, 0.4487, 0.9726], ["O", 0.547, 0.2536, 0.8661], ["O", 0.2258, 0.0575, 0.9561], ["O", 0.0443, 0.0421, 0.8048], ["Al", 0.6436, 0.0916, 0.7547], ["O", 0.9483, 0.8753, 0.7565], ["Al", 0.0952, 0.0729, 0.7516], ["Er", 0.3282, 0.7193, 0.5732], ["Er", 0.4191, 0.9304, 0.8562], ["O", 0.9986, 0.1988, 0.9608], ["Al", 0.8862, 0.9559, 0.8088], ["O", 0.5589, 0.7657, 0.7027], ["Al", 0.1531, 0.0561, 0.8481], ["O", 0.9414, 0.4797, 0.4814], ["Er", 0.8416, 0.9949, 0.5132], ["O", 0.5443, 0.0991, 0.6217], ["O", 0.3028, 0.5161, 0.5496], ["Er", 0.7874, 0.4498, 0.6277], ["Al", 0.2673, 0.8461, 0.7587], ["O", 0.6277, 0.135, 0.976], ["O", 0.3096, 0.1225, 0.8412], ["O", 0.2374, 0.7828, 0.4965], ["O", 0.1262, 0.1299, 0.4458], ["O", 0.9121, 0.3062, 0.7649], ["Al", 0.933, 0.9142, 0.7031], ["O", 0.9661, 0.5737, 0.6552], ["O", 0.9544, 0.3364, 0.6405], ["Al", 0.0652, 0.4383, 0.6596], ["Al", 0.3449, 0.3656, 0.9262], ["O", 0.4549, 0.9493, 0.4751], ["Al", 0.6414, 0.6492, 0.9261], ["O", 0.8279, 0.9914, 0.8635], ["O", 0.4368, 0.8987, 0.5664], ["O", 0.6846, 0.4059, 0.7991], ["Al", 0.8767, 0.0955, 0.9059], ["O", 0.5988, 0.8438, 0.8351], ["O", 0.9241, 0.7936, 0.8299], ["Er", 0.2142, 0.5601, 0.75], ["Al", 0.1307, 0.1653, 0.9329], ["O", 0.207, 0.97, 0.7309], ["Al", 0.4458, 0.2129, 0.8252], ["Al", 0.7684, 0.3589, 0.7508], ["Er", 0.6605, 0.766, 0.5654], ["O", 0.7905, 0.4846, 0.7115], ["O", 0.3092, 0.7305, 0.7219], ["O", 0.3633, 0.7338, 0.8704], ["Al", 0.5072, 0.991, 0.5254], ["O", 0.2872, 0.293, 0.4724], ["O", 0.3765, 0.654, 0.6369], ["Er", 0.539, 0.7506, 0.7797], ["O", 0.4267, 0.3483, 0.7933], ["Al", 0.2098, 0.7552, 0.8539], ["Er", 0.4164, 0.4524, 0.6509], ["Er", 0.1177, 0.4476, 0.8678], ["Er", 0.9191, 0.6836, 0.8909], ["Al", 0.6022, 0.1667, 0.9108], ["O", 0.5232, 0.7058, 0.9566], ["O", 0.6213, 0.1032, 0.4467], ["O", 0.2099, 0.1033, 0.5498], ["O", 0.8192, 0.6512, 0.5772], ["Er", 0.898, 0.1533, 0.656], ["O", 0.8169, 0.9546, 0.6669], ["O", 0.1385, 0.6124, 0.9854], ["O", 0.7174, 0.2481, 0.6405], ["O", 0.0975, 0.6341, 0.4561], ["O", 0.4862, 0.1478, 0.5332], ["O", 0.0026, 0.9533, 0.4756], ["Er", 0.9913, 0.74, 0.6108], ["O", 0.037, 0.8327, 0.6706], ["O", 0.1119, 0.6419, 0.8712], ["Al", 0.9014, 0.6063, 0.7067], ["O", 0.9096, 0.4836, 0.874], ["O", 0.3754, 0.9045, 0.6546], ["Er", 0.3624, 0.2604, 0.7364], ["O", 0.4775, 0.3723, 0.5781], ["O", 0.202, 0.2967, 0.9133], ["O", 0.5129, 0.6467, 0.5535], ["O", 0.0798, 0.1092, 0.6268], ["O", 0.7824, 0.7196, 0.696], ["O", 0.7624, 0.2178, 0.9019], ["O", 0.8146, 0.0095, 0.9499], ["O", 0.393, 0.8742, 0.7898], ["O", 0.8753, 0.3817, 0.9878], ["Er", 0.619, 0.2319, 0.5761], ["O", 0.5855, 0.5505, 0.8848], ["Er", 0.9305, 0.6638, 0.5179], ["Al", 0.0069, 0.7502, 0.7847], ["O", 0.1721, 0.7514, 0.7942], ["O", 0.7987, 0.2022, 0.4838], ["Al", 0.5345, 0.4673, 0.7863], ["O", 0.9769, 0.7553, 0.9502], ["O", 0.172, 0.8406, 0.5943], ["O", 0.3731, 0.8794, 0.9826], ["O", 0.9427, 0.1328, 0.5519], ["O", 0.1668, 0.2169, 0.7515], ["O", 0.0032, 0.6308, 0.7484], ["Al", 0.49, 0.9511, 0.6178], ["Al", 0.6757, 0.8761, 0.6792], ["O", 0.4962, 0.4511, 0.4897], ["O", 0.0705, 0.6033, 0.5658], ["O", 0.0946, 0.432, 0.7138], ["Al", 0.4086, 0.7583, 0.678], ["O", 0.208, 0.9121, 0.862], ["O", 0.7328, 0.7646, 0.9032], ["Er", 0.7288, 0.3976, 0.8693], ["Er", 0.9088, 0.3194, 0.5228], ["Er", 0.1793, 0.9577, 0.6557], ["O", 0.6826, 0.2342, 0.7266], ["O", 0.5818, 0.5681, 0.7461], ["O", 0.5024, 0.127, 0.7805]]}, "definitions": "The barrier for holes is the channel's valence edge less the insulator's, and that for electrons is the insulator's conduction edge less the channel's. By our own rule, the glass's valence edge passes over one filled level for every 20 anions, which in oxides usually puts it 0.2 to 0.7 eV under the highest, and with nitrogen can put it further. Its conduction edge passes over up to as many empty levels that are spread over fewer than ten atoms.", "run_times": ["r²SCAN and HSE06 on the channel's crystal in our DFT code (8 atoms): 26 s on 16 vCPUs (Intel Xeon).", "melt, quench and vibrations of the glass with PET-MAD, 6 runs (110 atoms): 2,093 to 2,158 s each on 4 vCPUs (AMD EPYC).", "r²SCAN relaxation of the glass in our DFT code, 6 runs (110 atoms): 193 to 524 s each on 16 vCPUs (AMD EPYC, Intel Xeon).", "levels of the glass in our DFT code, once with HSE06 and twice with dielectric-dependent PBE0, 6 runs (110 atoms): 209 to 415 s each on 16 vCPUs (AMD EPYC, Intel Xeon).", "melt and quench of the insulator on the channel with PET-MAD, 10 runs (229 atoms): 560 to 1,399 s each on 16 vCPUs (AMD EPYC, Intel Xeon).", "r²SCAN relaxation of the stack in our DFT code, 10 runs (229 atoms): 101 to 388 s each on 16 vCPUs (AMD EPYC, Intel Xeon)."]}